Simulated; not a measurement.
{"material": "amorphous Ge₃₇S₃₈Te₂₅", "family": "selector and phase-change alloys", "design": {"base": "Te", "second": "S", "second_percent": 38, "third": "Ge", "third_percent": 37, "fourth": null, "fourth_percent": 0}, "nominal_atomic_percent": {"Ge": 37.0, "S": 38.0, "Te": 25.0}, "method": "One cell of this glass, which learned potentials quenched from the melt and DFT then relaxed. One cell's values scatter about the glass's. The melts were cooled under a load, which was chosen to bring six trial glasses near their measured densities. So fast a quench leaves more disorder than a real glass has, and the composition may really crystallise or unmix. VASP then calculated the cells in r²SCAN+rVV10 at one k-point, without spin. A cell counts as relaxed if no force is over 0.15 eV/Å. A learned potential proposes how the ions follow a strain or a field, and directions in which it slides are pinned. That can leave one cell's modulus a fifth too high. The moduli are Voigt's averages, an upper bound. Neighbours are counted within 0.4 Å of the sum of their covalent radii but not across four-membered rings, and their means are over the atoms. The mean bond length averages each kind of bond's median. The formation energy is from the elements' crystals and molecules, whose runs had their own cutoff and k-meshes, with no correction. The electrons' responses are plain r²SCAN's. The spectrum is of independent electrons on a finer mesh, with the empty bands raised by HSE06's shift. Tauc's line is fitted where α is 100,000 to 400,000 per cm. The index is at 1550 nm, from that spectrum alone. The index leaves out the defects' absorption, below the Tauc gap or under 0.25 eV in r²SCAN. A nearly gapless cell's index can be a fifth from the others'.", "check_against_measurements": {"summary": "Against measurements on chalcogenide films and glasses, this method's mean error, and its root-mean-square error in a change, were: density 3% low and 4% (32 cases, and 1 with no value); Young's modulus 14% low and 20% (32 cases); index 7% high and 11% (18 cases); dielectric constant κ 4% high and 24% (8 cases, and 2 with no value); Tauc gap 22% low and 29% (27 cases). Over amorphous materials of all sorts, they were 1% high and 2% for 50 bond lengths, and 1% high and 13% for 53 coordination numbers. Between like materials the Tauc gap did no better than predicting no change. There were too few cases to judge dielectric constant κ. No formation energy or thermal conductivity was compared.", "properties": {"density": {"bar": "met", "least_change_taken_as_resolved": "10%"}, "Young's modulus": {"bar": "missed, with an error in a change of 20%, against a bar of 13% and 44% for predicting no change", "least_change_taken_as_resolved": "22%"}, "refractive index": {"bar": "missed, with an error in a change of 11%, against a bar of 3.5% and 22% for predicting no change", "least_change_taken_as_resolved": "13%"}, "mean bond length": {"bar": "missed, with an error in a change of 2.7% among films, against a bar of 2% and 22% for predicting no change", "least_change_taken_as_resolved": "4%"}, "mean coordination number": {"bar": "missed, with an error in a change of 13% (15% among films), against a bar of 10% and 69% for predicting no change", "least_change_taken_as_resolved": "17%"}}, "failed": {"Tauc gap, between like materials": "an error in a change of 29%, against a bar of 9% and 24% for predicting no change"}}, "atoms_in_the_cell": {"Ge": 37, "S": 38, "Te": 25}, "density_g_per_cm3": 4.014, "youngs_modulus_gpa": 22.594, "mean_coordination": 2.72, "mean_bond_length_angstrom": 2.418, "formation_energy_ev_per_atom": -0.131, "bulk_modulus_gpa": 16.414, "shear_modulus_gpa": 8.891, "failures": [], "structure_from_the_learned_potential": {"cubic_cell_side_angstrom": 14.174, "positions_angstrom": {"Ge": [[8.864, 4.703, 2.44], [12.837, 8.651, 9.283], [6.666, 0.595, 2.305], [1.014, 5.183, 4.466], [6.723, 12.382, 5.604], [8.878, 3.37, 10.134], [4.336, 6.697, 9.893], [7.248, 8.541, 10.499], [7.152, 2.475, 7.567], [1.792, 8.102, 2.518], [10.894, 0.385, 13.468], [11.429, 3.749, 12.597], [1.185, 5.381, 9.235], [8.945, 2.001, 4.495], [10.011, 10.563, 10.068], [0.544, 13.801, 1.728], [3.329, 5.691, 13.795], [9.616, 0.095, 10.184], [7.487, 10.858, 2.357], [0.866, 3.444, 7.399], [10.303, 6.533, 0.763], [7.862, 8.936, 5.28], [13.988, 13.125, 4.206], [8.828, 9.494, 13.487], [11.594, 5.768, 9.691], [1.662, 9.301, 6.17], [9.139, 12.337, 4.896], [3.136, 14.043, 12.448], [1.733, 7.58, 7.955], [0.274, 9.913, 1.666], [13.835, 11.579, 12.152], [7.535, 5.166, 5.504], [1.7, 1.392, 3.951], [4.209, 4.17, 4.832], [6.998, 12.668, 9.685], [1.009, 7.018, 11.825], [4.206, 1.918, 0.259]], "S": [[13.655, 4.223, 5.767], [6.864, 1.296, 4.585], [9.262, 12.173, 2.66], [8.467, 7.023, 6.274], [0.066, 6.966, 3.527], [8.394, 5.472, 0.405], [0.818, 9.097, 9.535], [11.877, 5.739, 13.575], [9.299, 3.029, 12.29], [7.393, 8.748, 3.092], [12.398, 2.173, 13.768], [12.069, 10.76, 9.311], [8.984, 8.874, 9.119], [12.518, 3.959, 10.635], [9.422, 5.378, 9.359], [9.174, 12.364, 8.819], [7.987, 7.754, 12.451], [5.129, 0.098, 13.444], [3.381, 4.743, 9.629], [10.624, 5.986, 2.914], [9.789, 1.803, 8.759], [7.136, 10.71, 0.173], [1.189, 5.332, 13.483], [6.725, 3.172, 9.775], [2.743, 5.812, 5.688], [4.691, 1.835, 2.394], [6.915, 5.156, 3.396], [10.354, 8.786, 0.759], [11.51, 14.003, 11.2], [9.419, 2.547, 2.369], [5.805, 4.529, 6.732], [13.712, 1.164, 4.72], [6.545, 6.555, 9.754], [7.702, 14.11, 11.295], [9.319, 3.804, 5.811], [3.881, 8.161, 8.334], [11.963, 7.562, 11.029], [9.896, 11.037, 12.22]], "Te": [[2.345, 11.736, 1.428], [10.093, 10.13, 5.781], [6.055, 10.13, 6.688], [5.793, 13.857, 7.643], [13.438, 9.503, 5.168], [2.239, 11.504, 7.392], [3.406, 9.123, 4.289], [3.053, 0.486, 9.965], [0.292, 0.731, 10.41], [13.814, 1.09, 7.74], [5.484, 12.322, 3.239], [2.952, 2.202, 6.278], [10.565, 0.212, 5.477], [2.404, 12.846, 4.947], [12.891, 11.986, 6.269], [13.947, 9.063, 13.338], [1.547, 3.623, 2.514], [3.909, 6.717, 1.906], [5.112, 3.945, 13.103], [3.71, 7.808, 12.197], [5.723, 10.658, 10.777], [2.345, 11.574, 12.774], [1.678, 1.552, 13.802], [12.441, 6.892, 7.444], [12.723, 12.634, 0.263]]}}, "structure_relaxed_by_dft": {"cubic_cell_side_angstrom": 14.318, "positions_angstrom": {"Ge": [[8.939, 4.728, 2.586], [13.033, 8.775, 9.482], [6.641, 0.486, 2.389], [0.823, 5.349, 4.44], [6.853, 12.189, 5.694], [9.031, 3.384, 10.063], [4.428, 6.767, 9.929], [7.359, 8.639, 10.599], [6.385, 2.95, 7.537], [1.761, 8.306, 2.551], [11.009, 0.313, 13.559], [11.475, 3.744, 12.673], [1.313, 5.375, 9.334], [8.786, 1.864, 4.828], [10.154, 10.658, 10.252], [0.489, 14.1, 1.685], [3.318, 5.696, 13.883], [9.742, 0.07, 10.268], [7.606, 10.869, 2.412], [0.892, 3.65, 7.354], [10.344, 6.487, 0.733], [8.183, 8.904, 5.319], [14.008, 13.299, 4.211], [8.878, 9.513, 13.619], [11.778, 5.865, 9.784], [1.796, 9.38, 6.248], [9.249, 12.336, 4.967], [3.235, 14.079, 12.563], [1.71, 7.685, 8.108], [0.209, 10.174, 1.785], [14.112, 11.594, 12.27], [7.472, 5.311, 5.627], [1.645, 1.424, 3.992], [3.978, 4.352, 4.652], [7.141, 12.743, 9.666], [0.976, 7.019, 11.915], [4.258, 1.862, 0.261]], "S": [[13.681, 4.321, 5.758], [6.7, 1.175, 4.668], [9.389, 12.176, 2.721], [8.898, 6.931, 6.112], [14.276, 7.162, 3.479], [8.468, 5.321, 0.478], [0.862, 9.264, 9.681], [11.893, 5.76, 13.638], [9.36, 3.058, 12.261], [7.592, 8.75, 3.149], [12.471, 2.175, 13.833], [12.22, 10.875, 9.525], [9.137, 8.972, 9.28], [12.664, 4.038, 10.773], [9.626, 5.406, 9.351], [9.335, 12.437, 8.942], [7.994, 7.793, 12.572], [5.212, 0.052, 13.61], [3.556, 4.776, 9.556], [10.731, 6.025, 2.901], [9.973, 1.753, 8.823], [7.221, 10.748, 0.228], [1.198, 5.256, 13.504], [6.842, 3.373, 9.804], [2.564, 5.939, 5.653], [4.654, 1.731, 2.422], [6.95, 5.131, 3.495], [10.395, 8.751, 0.736], [11.608, 14.022, 11.304], [9.601, 2.609, 2.869], [5.595, 5.163, 6.755], [13.816, 1.191, 4.806], [6.66, 6.706, 9.754], [7.729, 14.269, 11.24], [8.69, 3.539, 6.436], [3.882, 8.296, 8.462], [12.118, 7.635, 11.183], [9.842, 11.163, 12.388]], "Te": [[2.322, 12.036, 1.642], [10.367, 10.2, 5.864], [6.246, 9.908, 6.734], [6.232, 13.978, 7.512], [13.678, 9.689, 5.272], [2.529, 11.649, 7.298], [3.533, 9.113, 4.324], [3.292, 0.352, 10.057], [0.922, 1.797, 10.472], [13.998, 1.407, 8.067], [5.554, 12.275, 3.356], [2.975, 2.319, 6.282], [10.628, 0.117, 5.558], [2.409, 12.958, 4.832], [13.136, 12.188, 6.435], [14.153, 9.183, 13.591], [1.622, 3.745, 2.594], [3.827, 6.856, 1.825], [5.121, 3.908, 13.246], [3.742, 7.769, 12.252], [5.857, 10.764, 10.858], [2.45, 11.643, 13.056], [1.738, 1.488, 13.883], [12.638, 7.083, 7.57], [12.924, 12.78, 0.168]]}}, "run_times": ["melt and quench on a learned NEP in LAMMPS, and an anneal on PET-MAD-S 1.6, 6 runs (100 atoms): 903 to 1,289 s each on 4 vCPUs (AMD EPYC).", "r²SCAN+rVV10 relaxation in VASP, 6 runs (100 atoms): 418 to 1,267 s each on 16 vCPUs (AMD EPYC, Intel Xeon).", "r²SCAN response to a field in VASP, 4 runs (100 atoms): 1,614 to 3,331 s each on 16 vCPUs (AMD EPYC, Intel Xeon).", "r²SCAN+rVV10 force constants in VASP, 4 runs (100 atoms): 470 to 855 s each on 16 vCPUs (AMD EPYC, Intel Xeon).", "r²SCAN+rVV10 elastic constants in VASP, 6 runs (100 atoms): 928 to 1,138 s each on 16 vCPUs (AMD EPYC, Intel Xeon).", "HSE06 levels in VASP, 4 runs (100 atoms): 163 to 200 s each on 16 vCPUs (AMD EPYC, Intel Xeon).", "r²SCAN optical spectrum in VASP, 4 runs (100 atoms): 415 to 854 s each on 16 vCPUs (AMD EPYC, Intel Xeon)."]}